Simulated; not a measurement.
{"formula": "Ag3AuF12", "space_group": "P-1", "property": "dielectric response", "method": {"name": "PBEsol+U (U = 5 eV on Ag) perturbation theory, at 0 K, in its magnetic order", "program": "dft", "known_error": "In our tests of PBEsol on magnetic insulators, nearly all with a U, the electronic permittivity was typically 17% above the measured one (17 crystals, whose mean errors ran from 5 to 40%), and the static one typically 15% off, mostly too high, and at worst by about 43% (19, many measured at room temperature), but no tested crystal had a moment on a 4d or 5d metal."}, "notes": ["HSE06, or a U, can also open a gap in a crystal that is really a metal, and an insulator's response then doesn't apply to it.", "The indices and the reflectance, at normal incidence, hold well below the gap and above the vibrations, and the polarisability is by Clausius and Mossotti's relation. A single permittivity is a mean over directions, and the single index and the reflectance follow from the mean electronic permittivity. The principal indices are listed lowest first, and the birefringence is their spread.", "Tensors have x along a and y in the plane of a and b, and a Born tensor is that of the atom at its site's listed position, with a row for each direction of the field. An element's sites are numbered in the structure's order.", "The listed frequencies are harmonic, at Γ and transverse, with each degenerate set given once. Stability away from Γ wasn't calculated.", "The remaining notes are on the crystal's structure and ground state.", "Without a U, r²SCAN can turn an insulating oxide or halide with moments into a metal.", "r²SCAN can give a metal moments that are too large, or that the real one lacks, and can choose the wrong order."], "caution": "Some of these results are doubtful; see the notes after them.", "values": {"static_permittivity": 7.26, "electronic_permittivity": 5.05, "ionic_permittivity": 2.22, "refractive_index": 2.25, "principal_refractive_indices": [1.986, 2.117, 2.592], "birefringence": 0.606, "reflectance_below_the_gap": 0.147, "electronic_polarisability_Å3_per_formula_unit": 32.0, "static_permittivity_tensor": [[6.23, -0.07, 0.84], [-0.07, 6.95, 0.88], [0.84, 0.88, 8.62]], "electronic_permittivity_tensor": [[4.12, -0.17, 0.32], [-0.17, 4.48, 0.57], [0.32, 0.57, 6.54]], "born_charges_e": [{"site": "Ag1", "mean": 2.79, "tensor": [[2.24, -0.43, 0.29], [-0.25, 2.76, 0.16], [0.15, 0.3, 3.36]]}, {"site": "Ag2", "mean": 2.62, "tensor": [[2.38, 0.03, 0.06], [0.03, 2.37, 0.37], [1.54, 0.49, 3.1]]}, {"site": "Ag3", "mean": 2.28, "tensor": [[2.4, 0.34, -0.9], [-0.87, 2.61, 0.19], [-0.07, -0.08, 1.84]]}, {"site": "Au", "mean": 2.73, "tensor": [[2.81, -0.32, 0.52], [0.38, 2.92, -0.02], [-0.15, 0.12, 2.45]]}, {"site": "F1", "mean": -1.25, "tensor": [[-0.57, -0.04, -0.13], [-0.15, -0.51, -0.36], [-0.8, -0.44, -2.68]]}, {"site": "F2", "mean": -0.98, "tensor": [[-1.34, 0.79, 0.17], [1.05, -1.1, -0.25], [0.05, -0.04, -0.48]]}, {"site": "F3", "mean": -0.72, "tensor": [[-1.13, -0.6, -0.32], [-0.73, -0.74, -0.25], [-0.21, -0.13, -0.29]]}, {"site": "F4", "mean": -0.88, "tensor": [[-0.73, -0.76, 0.13], [-0.46, -1.35, 0.32], [0.02, 0.15, -0.57]]}, {"site": "F5", "mean": -0.65, "tensor": [[-0.55, 0.13, 0.34], [0.12, -0.29, -0.17], [0.29, -0.17, -1.12]]}, {"site": "F6", "mean": -0.73, "tensor": [[-0.6, 0.68, -0.17], [0.54, -1.33, 0.37], [-0.08, 0.21, -0.24]]}], "infrared_active_frequencies_cm-1": [40, 45, 56, 88, 96, 110, 120, 140, 153, 166, 178, 206, 223, 228, 242, 250, 265, 277, 282, 304, 326, 484, 524, 576, 596, 601, 632], "permittivity_that_each_adds": [0.01, 0.0, 0.1, 0.07, 0.33, 0.22, 0.06, 0.04, 0.21, 0.03, 0.17, 0.14, 0.0, 0.0, 0.03, 0.01, 0.01, 0.01, 0.05, 0.0, 0.02, 0.32, 0.15, 0.08, 0.07, 0.07, 0.03], "other_optical_frequencies_cm-1": [61, 71, 85, 100, 111, 134, 156, 181, 201, 211, 224, 249, 378, 414, 491, 553, 563, 584], "highest_polar_longitudinal_frequency_cm-1": 639}, "structure": {"cell": {"a": 5.248, "b": 5.722, "c": 7.834, "alpha": 79.6, "beta": 85.96, "gamma": 87.26}, "sites": [["Ag", "1a", 0, 0, 0], ["Ag", "1b", 0, 0, 0.5], ["Ag", "1e", 0.5, 0.5, 0], ["Au", "1h", 0.5, 0.5, 0.5], ["F", "2i", 0.1063, 0.0031, 0.746], ["F", "2i", 0.1812, 0.6596, 0.0733], ["F", "2i", 0.2272, 0.3475, 0.4152], ["F", "2i", 0.3428, 0.1962, 0.0611], ["F", "2i", 0.2936, 0.5211, 0.7079], ["F", "2i", 0.3629, 0.8093, 0.4026]], "relaxed_in": "r²SCAN", "starting_structure": "a guess, made by putting other elements into another crystal's structure, and relaxing or resizing it with learned potentials"}, "ground_state": {"method": "r²SCAN", "program": "dft", "energy_above_hull_meV_per_atom": 0, "magnetic_order": "ferrimagnetic", "kind_of_order_is_decided_in_this_method": false}, "notes_on_the_results": {"notes": ["In r²SCAN the gap is under 0.3 eV, so the crystal was relaxed again in PBEsol+U, with a U of 5 eV on Ag. These results are for that crystal, and the structure that is given is the one from which it began. The new cell is 1.0% larger, and its gap on the k-mesh is 0.57 eV.", "The k-mesh may be coarse for the vibrations. It wasn't refined further, since a small error in their forces would change the static permittivity by under 4%.", "The least direct gap is only 0.69 eV in PBEsol+U, whose gaps are usually too narrow, so the electronic permittivity and the figures that grow with it may be too large. In our tests r²SCAN's ε∞ was 7% above measurement in GaAs, but 29% in Cu₂O, whose band edge has d states.", "Of the 2.22 that the ions add to the mean permittivity, 0.33 comes from the vibration at 96 cm⁻¹ (kinetic energy 68% Ag, 19% F and 13% Au), 0.32 from that at 484 cm⁻¹ (84% F and 16% Ag) and 0.22 from that at 110 cm⁻¹ (59% Ag and 31% F). The polar vibrations' mean frequency, weighted by what each adds and taken over inverse squares, is 134 cm⁻¹.", "The lowest optical vibration's kinetic energy is 45% Ag, 30% F and 24% Au, and the highest one's 82% F and 18% Au.", "The crystal has no gap in r²SCAN, and a separate run found one of 0.97 eV in HSE06. That gap is without spin–orbit coupling, which could narrow or close it.", "With so narrow a gap the electronic permittivity can be far off.", "The structure's symmetry forbids piezoelectricity."]}, "run_times": {"this_property": ["PBEsol+U single point, 4 runs (16 atoms, spin-polarised): from 11 s (24 k-points, light settings) to 21 s (48 k-points) on 4 vCPUs (Intel Xeon), summing to 65 s.", "PBEsol+U single point, 2 runs (16 atoms, spin-polarised): 13 s (168 k-points) and 54 s (192 k-points) on 16 vCPUs.", "PBEsol+U search for the lowest filling of the orbitals, 2 runs (16 atoms, 12 k-points, spin-polarised, light settings): 13 to 17 s each on 4 vCPUs (Intel Xeon).", "PBEsol+U relaxation (16 atoms, 80 k-points, spin-polarised, 7 steps): 37 s on 16 vCPUs (Intel Xeon).", "PBEsol+U single point with band energies, 3 runs (16 atoms, 168 k-points, spin-polarised): from 28 s (bands at 15 k-points) to 95 s (bands at 297 k-points) on 16 vCPUs (Intel Xeon), summing to 2.9 min.", "PBEsol+U DFPT Γ-point phonons, permittivity and Born charges with their ground state (16 atoms, 168 k-points, further k-points of its own for the field's response, spin-polarised): 8.1 min on 16 vCPUs (Intel Xeon).", "Together these used 3.5 vCPU-hours."]}}